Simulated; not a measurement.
{"formula": "MgAg3Au", "space_group": "Cmcm", "property": "plasma frequency and Fermi velocity", "method": {"name": "r²SCAN", "program": "The DFT code and BoltzTraP2 26.3.1", "known_error": "In our tests on 28 metals, its plasma frequencies missed the measured ones by 13% in the median and were mostly too high, most of all in the magnets Fe and FeSn, at 1.7 and 2.6 times the measured."}, "notes": ["BoltzTraP2 interpolated the bands from 546 irreducible k-points. The sums over the Fermi surface are at 300 K, without spin–orbit coupling. The plasma frequency is Drude's, unscreened. All electrons are taken to have one mean free path λ, which isn't calculated. Correlations that make electrons heavier are left out."], "values": {"plasma_frequency_eV": 6.88, "rms_fermi_velocity_1e5_m_per_s": 11.0, "resistivity_times_mean_free_path_1e-16_ohm_m2": 12.0, "lowest_plasma_frequency_eV": 6.38, "highest_plasma_frequency_eV": 7.23, "resistivity_times_mean_free_path_along_best_axis_1e-16_ohm_m2": 11.0, "resistivity_times_mean_free_path_along_worst_axis_1e-16_ohm_m2": 13.4}, "structure": {"cell": {"a": 4.103, "b": 21.168, "c": 3.987}, "sites": [["Mg", "4c", 0, 0.1501, 0.25], ["Ag", "4c", 0, 0.5494, 0.25], ["Ag", "4c", 0, 0.7501, 0.25], ["Ag", "4c", 0, 0.9497, 0.25], ["Au", "4c", 0, 0.3508, 0.25]], "relaxed_in": "r²SCAN", "starting_structure": "a calculated one from the Alexandria database"}, "ground_state": {"method": "r²SCAN", "program": "dft", "energy_above_hull_meV_per_atom": 32, "magnetic_order": "none"}, "notes_on_the_results": {"notes": ["The plasma frequency is 7.23 eV along a, 7.01 along b and 6.38 along c, with a root mean square of 6.88. On their own k-mesh, these sums have 0.26 states per eV and atom at the Fermi level.", "The resistivity times λ is 11.0 × 10⁻¹⁶ Ω m² along a, 12.0 along b and 13.4 along c, with a harmonic mean of 12.0."]}, "run_times": {"this_property": ["r²SCAN single point with band energies, 5 runs (10 atoms, 240 k-points): from 9 s (bands at 96 k-points) to 23 s (bands at 320 k-points) on 16 vCPUs (AMD EPYC), summing to 92 s.", "BoltzTraP2, band interpolation and Boltzmann transport, 3 runs (10 atoms, 6 bands): from 11 s (215 irreducible k-points) to 13 s (96 irreducible k-points) on 4 vCPUs (AMD EPYC), summing to 36 s.", "Together these used 27 vCPU-minutes."]}}